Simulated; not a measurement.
{"formula": "RbNaSc2Cl8", "space_group": "R-3", "property": "refractive index and optical absorption", "method": {"name": "r²SCAN+rVV10 by independent particles, moved to HSE06's gap, without excitons, local fields, phonons or spin–orbit coupling", "program": "dft", "known_error": "In our tests on 54 crystals with direct gaps over 1.2 eV, it missed the refractive index measured below the gap by 3% on average, while Abbe numbers were about a quarter too high, and absorption near the edge was often only half the measured."}, "notes": ["The onsets rest on HSE06's gap, which is too narrow in such halides, and leave out excitons, which lower a real edge and so take back part of that error. In our tests on five, that gap lay from 1.5 eV under the measured edge of absorption to 0.3 above it.", "Coordinates of k are in the reciprocal axes of the conventional cell.", "The remaining notes are on the crystal's structure and ground state.", "The gap of a halide in r²SCAN+rVV10 is typically 25 to 35% too narrow, by our tests."], "structure": {"cell": {"a": 6.623, "c": 26.893}, "sites": [["Rb", "3a", 0, 0, 0], ["Na", "3b", 0, 0, 0.5], ["Sc", "6c", 0, 0, 0.2464], ["Cl", "6c", 0, 0, 0.3328], ["Cl", "18f", 0.0205, 0.3541, 0.5585]], "relaxed_in": "r²SCAN+rVV10", "starting_structure": "a calculated one from the Alexandria database"}, "values": {"refractive_index_at_long_wavelengths": 1.68, "electronic_permittivity": 2.83, "refractive_index_at_589_nm": 1.71, "birefringence_at_long_wavelengths": 0.003, "birefringence_at_589_nm": 0.003, "abbe_number": 36, "onset_of_direct_absorption_at_1_per_μm_eV": 6.11, "onset_above_band_gap_eV": 0.01, "onset_of_direct_absorption_at_10_per_μm_eV": 6.17, "direct_absorption_at_589_nm_per_μm": 0, "efficiency_of_an_ideal_solar_cell_0.5_μm_thick_by_direct_absorption_percent": 0.0}, "ground_state": {"method": "r²SCAN+rVV10", "program": "dft", "energy_above_hull_meV_per_atom": 118, "magnetic_order": "none"}, "notes_on_the_results": {"notes": ["Every transition is moved up by 1.11 eV, which makes the least direct gap 6.11 eV, as in HSE06. That is also its band gap, to within 0.02 eV.", "The transition across r²SCAN+rVV10's least direct gap, at a point near k = (0.19, 0.38, 0.92), is weak: its Kane energy 2|p|²/m is 0.12 eV, as a mean over polarisations (0.17 across c and 0.01 along c). The first transition at that point whose mean Kane energy is 1 eV or more lies 0.69 eV higher. But absorption is strong just above that gap, so the transition across the least direct gap doesn't describe the edge.", "The polarisations' onsets lie close together: their spread, from where one reaches 1 per μm to where all do, is 0.01 eV.", "Up to 13 eV, the mean ε₂, smoothed by 0.1 eV, has peaks of 3.6 at 6.4 eV, 4.0 at 6.9 eV and 3.6 at 8.7 eV."]}, "run_times": {"this_property": ["HSE06 single point with band energies (12 atoms, 25 k-points, bands at 5 k-points): 13 s on 16 vCPUs (Intel Xeon).", "r²SCAN+rVV10 single point with independent-particle optics (12 atoms, 81 k-points, 119 bands, k·p interpolation between the k-points): 75 s on 4 vCPUs (Intel Xeon).", "r²SCAN+rVV10 single point with independent-particle optics (12 atoms, 81 k-points, 1 k-point for the optics, 44 empty bands): 45 s on 4 vCPUs (Intel Xeon).", "Together these used 11 vCPU-minutes."]}}